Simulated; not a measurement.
{"formula": "Ti5Sn2N3", "space_group": "R-3m", "property": "optical response and colour of a metal", "method": {"name": "r²SCAN", "program": "dft", "known_error": "In our tests on 21 metals, its reflectance near 633 nm missed the measured one by 4 percentage points in the median, but by 19 to 28 in copper, TiN and AuAl₂, and in an earlier test by 38 in VN."}, "notes": ["The spectrum is that of independent particles, without local fields or spin–orbit coupling. The free electrons' damping isn't calculated, but taken as 0.1 eV. The transitions between bands are smeared by 0.1 eV, and their lifetimes, which would smooth peaks and dips, are left out.", "A reflectance is a flat surface's at normal incidence, and the colour is that of its mirror reflection in daylight. They and ε are means over polarisations. The film is free-standing and has that mean ε, and the sunlight is AM1.5G. The sphere is far smaller than the wavelength, and a value for a range is a mean over photon energy.", "The lowest plasmon is taken as the first energy at which ε₁ rises through zero with an ε₂ under 2, or under 5 if that zero is sharp. The strongest peak of energy loss can lie far higher. Over 8 eV ε₁ often grazes zero, so the plasmon can be many eV wide, and another zero could have counted. Its energy hasn't been tested against measurement."], "structure": {"cell": {"a": 3.086, "c": 48.367}, "sites": [["Ti", "3a", 0, 0, 0], ["Ti", "6c", 0, 0, 0.1898], ["Ti", "6c", 0, 0, 0.2856], ["Sn", "6c", 0, 0, 0.0956], ["N", "3b", 0, 0, 0.5], ["N", "6c", 0, 0, 0.3586]], "relaxed_in": "r²SCAN", "starting_structure": "a calculated one, made by putting other elements into a structure from the Materials Project or the Crystallography Open Database and relaxing it with the learned potential PET-OMat"}, "values": {"unscreened_plasma_energy_of_free_electrons_eV": 4.17, "least_unscreened_plasma_energy_over_polarisations_eV": 3.08, "polarisation_of_plasmon_and_onset": "across c", "lowest_plasmon_eV": 14.27, "interband_onset_eV": null, "reflectance_percent": {"450 nm": 49, "550 nm": 57, "633 nm": 56, "650 nm": 56}, "permittivity_at_633_nm": {"ε1": -2.8, "ε2": 19}, "interband_ε2": {"0.5 eV": 75, "0.75 eV": 67, "1 eV": 43, "1.25 eV": 36, "1.5 eV": 22, "2 eV": 19, "3 eV": 10, "5 eV": 9.6}, "plasmonic_quality_−ε1/ε2_at_633_nm": 0.15, "colour_CIELAB": {"L*": 80, "a*": -3, "b*": 6, "C*": 7}, "sunlight_absorbed_by_an_opaque_piece_percent": 39, "daylight_through_a_10_nm_film_percent": 24, "width_of_hyperbolic_range_eV": 0.0, "absorption_of_a_small_sphere_in_water_um2_per_um3": {"400 to 700 nm": 19, "700 to 1350 nm": 5.0}, "mean_interband_ε2_from_800_to_2500_nm": 47}, "ground_state": {"method": "r²SCAN", "program": "dft", "energy_above_hull_meV_per_atom": 26, "magnetic_order": "none"}, "notes_on_the_results": {"notes": ["The DFT code found the electrons' ground state again for the spectrum, with its own PAW datasets, at the structure that an earlier build had relaxed. The spectrum's ε₁ includes, at each photon energy, the part from the empty bands above those that are summed, and from the atoms' cores where their datasets allow that.", "The free electrons' plasma energy is 4.17 eV (4.6 across c and 3.1 along c). The plasmon is given for light polarised across c, where the crystal conducts best. That polarisation's ε₁ first rises through zero at 3.00 eV, but with an ε₂ of 11 that is too damped to count as a plasmon. The lowest zero that is sharp, or has little loss, is the plasmon at 14.27 eV.", "For light polarised across c, the ε₂ of the transitions between bands is already over 1 at 0.3 eV, the lowest energy that is looked at, so no onset is given. A clear window, in which it stays under 1 just above the plasmon, is looked for only where the plasmon lies under 5 eV.", "At 633 nm, depending on the polarisation, it reflects 55% across c and 58% along c, a contrast of 4 points by the unrounded values.", "The absorption of a small sphere of it in water has no strong, clear peak between 0.5 and 5 eV, but rises to 52 μm² per μm³ by 5 eV. The sphere's plasmon needs ε₁ near −3.5 and a small ε₂.", "From 4.05 eV to 5.67 eV, ε₁ is negative for one polarisation and positive for another, and that is the widest of several such stretches. But to count as hyperbolic it has to be larger in size than ε₂ in both, and no such range is 0.05 eV wide. Within that stretch it comes nearest at 4.88 eV, where ε is −2.8 + 9.3i across c and 4.3 + 10i along c.", "ε₁ only grazes zero at the plasmon of 14.27 eV, so a small change in ε₁ would remove that crossing. At energies just above the plasmon it stays under 0.03, and it turns negative again at 14.37 eV. Its widest positive stretch after that is from 15.41 eV to the spectrum's end, at 24.00 eV."]}, "run_times": {"this_property": ["r²SCAN single point with independent-particle optics (10 atoms, 484 k-points, 70 empty bands, k·p interpolation between the k-points): 34 s on 16 vCPUs (Intel Xeon)."]}}